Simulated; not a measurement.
{"formula": "MnO", "space_group": "Fm-3m", "property": "the electronic and static permittivities, Born charges and optical vibrations at Γ", "method": {"name": "the dielectric response, starting from the crystal as relaxed in r²SCAN+rVV10", "program": "our DFT code", "run_in": "r²SCAN+rVV10, with HSE06's ε∞", "as_run": ["Our DFT code calculated the vibrations at Γ and the Born charges in r²SCAN+rVV10, from the forces and the Berry phases with atoms moved, for the relaxed crystal, in its magnetic order and averaged over that order's domains. Perturbation theory here doesn't take that functional with spin, so the electronic permittivity is HSE06's, on the same structure. In our tests HSE06's electronic permittivity was 5% below the measured one in MnO, and 7 to 25% below PBEsol+U's in four oxides."], "by_quantity": ["birefringence: HSE06, on the structure from r²SCAN+rVV10, of the electrons alone, at long wavelengths; in size", "electronic permittivity: HSE06, on the structure from r²SCAN+rVV10", "refractive index: HSE06, on the structure from r²SCAN+rVV10, of the electrons alone, at long wavelengths"], "in_general": "Perturbation theory gives the electronic permittivity and, except in most magnets, the Born charges. Where it can't take the ground state's functional, another stands in. Harmonic vibrations give the ions' part. Against measurements, r²SCAN's electronic permittivity was typically 5% off (HSE06's 2%), at worst 31% high or 66% low, and the top frequency 3%. Across 120 crystals, r²SCAN's static permittivity was typically 4% off below 20, and 21% above. Our DFT code gives the electrons' response and force constants. A repeat uses VASP. Our own scripts take slopes where runs give only forces or Berry phases, impose symmetry and sum rules, find the modes, and apply Gonze and Lee's formulas."}, "notes": ["Our DFT code calculated the vibrations at Γ and the Born charges in r²SCAN+rVV10, from the forces and the Berry phases with atoms moved, for the relaxed crystal, in its magnetic order and averaged over that order's domains. Perturbation theory here doesn't take that functional with spin, so the electronic permittivity is HSE06's, on the same structure. In our tests HSE06's electronic permittivity was 5% below the measured one in MnO, and 7 to 25% below PBEsol+U's in four oxides."], "structure": {"cell": {"a": 4.399}, "sites": [["Mn", "4a", 0, 0, 0], ["O", "4b", 0.5, 0.5, 0.5]], "relaxed_in": "r²SCAN+rVV10", "starting_structure": "a measured one from the Crystallography Open Database"}, "values": {"electronic_permittivity": "4.64 (in HSE06, on the structure from r²SCAN+rVV10)", "static_permittivity": 23.8, "refractive_index": "2.154 (in HSE06, on the structure from r²SCAN+rVV10)", "birefringence": "0 (in HSE06, on the structure from r²SCAN+rVV10)", "lowest_optical_vibration_at_Γ_in_cm⁻¹": "245 (in r²SCAN+rVV10)", "highest_vibration_at_Γ_without_the_longitudinal_shift_in_cm⁻¹": "245 (in r²SCAN+rVV10)", "highest_vibration_at_Γ_with_the_longitudinal_shift_in_cm⁻¹": 555}, "notes_on_the_results": {"notes": ["Electronic permittivity ε∞, with the ions held: 4.64. Well below the gap and above the vibrations, the mean gives a refractive index of 2.154.", "Born charges in e, as means over directions: Mn +2.48, O −2.48.", "Static permittivity, with the ions free and the cell held: 23.8. The ions' part comes from the vibration at 245 cm⁻¹, whose kinetic energy is 77% O and 23% Mn.", "Optical vibrations at Γ, without the longitudinal shift, in cm⁻¹: 245* (×3). Those marked * are infrared-active. With the field that a long polar wave brings, the highest frequency in any direction is 555 cm⁻¹.", "For comparison, the crystal was relaxed again and calculated wholly in PBEsol, with a U of 3.9 eV on Mn, without dispersion forces. Its volume there is 3.3% larger. That gives a mean electronic permittivity of 5.21 and a static one of 22.0, with the lowest vibration at 250 cm⁻¹."]}, "run_times": {"this_calculation": ["Our DFT code, r²SCAN+rVV10 finite-difference Γ-point phonons with their ground state (4 atoms, 432 k-points, spin-polarised): 36 s on 16 vCPUs (AMD EPYC).", "Our DFT code, r²SCAN+rVV10 single point with Berry-phase polarisation, 3 runs (4 atoms, 9×9×9 k-mesh, spin-polarised): 17 to 45 s each on 4 vCPUs (Intel Xeon), summing to 1.8 min.", "Our DFT code, HSE06 single point (4 atoms, 108 k-points, spin-polarised): 23 s on 16 vCPUs (Intel Xeon).", "Our DFT code, HSE06 DFPT permittivity and Born charges with their ground state (4 atoms, 108 k-points, 144-point k-mesh for the field's response in a reduced basis, 48-point k-mesh for the exact exchange in that response, spin-polarised): 5.3 min on 16 vCPUs (Intel Xeon).", "Our DFT code, PBEsol+U single point, 2 runs (4 atoms, spin-polarised): 2 s (256 k-points) and 4 s (864 k-points) on 4 vCPUs (Intel Xeon).", "Our DFT code, PBEsol+U relaxation (4 atoms, 256 k-points, spin-polarised, 5 steps): 5 s on 4 vCPUs (Intel Xeon).", "Our DFT code, PBEsol+U single point with band energies, 2 runs (4 atoms, 864 k-points, spin-polarised): 3 s (bands at 18 k-points) and 4 s (bands at 150 k-points) on 4 vCPUs (Intel Xeon).", "Our DFT code, PBEsol+U DFPT Γ-point phonons, permittivity and Born charges with their ground state (4 atoms, 432 k-points, 576-point k-mesh for the field's response in a reduced basis, spin-polarised): 80 s on 4 vCPUs (AMD EPYC).", "Together these used 1.9 vCPU-hours."]}}